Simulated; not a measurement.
{"formula": "Ba5V3O12F", "space_group": "P6_3/m", "property": "electronic permittivity and Born charges", "method": {"name": "HSE06 perturbation theory, with the ions held, on the structure from r²SCAN", "program": "dft", "known_error": "In our tests of HSE06 on 19 crystals without moments, the electronic permittivity was typically 2% from the measured one, and at worst 35% too low."}, "notes": ["The indices and the reflectance, at normal incidence, hold well below the gap and above the vibrations, and the polarisability is by Clausius and Mossotti's relation. A single permittivity is a mean over directions, and the single index and the reflectance follow from the mean electronic permittivity. The principal indices are listed lowest first, and the birefringence is their spread.", "Tensors have x along a and y in the plane of a and b, and a Born tensor is that of the atom at its site's listed position, with a row for each direction of the field. An element's sites are numbered in the structure's order.", "The structure's stability wasn't tested in HSE06.", "The remaining notes are on the crystal's structure and ground state.", "In our tests on thirteen oxides of pentavalent V, the gap in r²SCAN was from 13% narrower than the measured one to 30% wider, and more often wider."], "structure": {"cell": {"a": 10.448, "c": 7.871}, "sites": [["Ba", "4f", "1/3", "2/3", 0.0006], ["Ba", "6h", 0.0151, 0.2552, 0.25], ["V", "6h", 0.4015, 0.3677, 0.25], ["O", "6h", 0.1549, 0.6739, 0.25], ["O", "6h", 0.5339, 0.1249, 0.25], ["O", "12i", 0.0918, 0.3466, 0.5765], ["F", "2a", 0, 0, 0.25]], "relaxed_in": "r²SCAN", "starting_structure": "a calculated one from the Materials Cloud three-dimensional crystals database, as copied in the data set Massive Atomic Diversity"}, "values": {"electronic_permittivity": 3.14, "refractive_index": 1.77, "principal_refractive_indices": [1.76, 1.777, 1.777], "birefringence": 0.017, "reflectance_below_the_gap": 0.077, "electronic_polarisability_Å3_per_formula_unit": 37.0, "electronic_permittivity_tensor": [[3.16, 0, 0], [0, 3.16, 0], [0, 0, 3.1]], "born_charges_e": [{"site": "Ba1", "mean": 2.74, "tensor": [[2.64, -0.18, 0], [0.18, 2.64, 0], [0, 0, 2.94]]}, {"site": "Ba2", "mean": 2.81, "tensor": [[3.02, 0.2, 0], [0.03, 2.72, 0], [0, 0, 2.69]]}, {"site": "V", "mean": 3.42, "tensor": [[3.83, -0.37, 0], [-0.42, 3.25, 0], [0, 0, 3.19]]}, {"site": "O1", "mean": -2.08, "tensor": [[-3.37, -0.93, 0], [-0.96, -1.58, 0], [0, 0, -1.29]]}, {"site": "O2", "mean": -1.85, "tensor": [[-2.66, 0.77, 0], [0.83, -1.84, 0], [0, 0, -1.07]]}, {"site": "O3", "mean": -1.83, "tensor": [[-1.69, 0.24, 0.69], [0.24, -1.15, -0.46], [0.76, -0.55, -2.63]]}, {"site": "F", "mean": -1.43, "tensor": [[-1.81, 0.09, 0], [-0.09, -1.81, 0], [0, 0, -0.67]]}]}, "ground_state": {"method": "r²SCAN", "program": "dft", "energy_above_hull_meV_per_atom": 0, "magnetic_order": "none"}, "run_times": {"this_property": ["HSE06 single point (42 atoms, 2×2×2 k-mesh): 26 s on 16 vCPUs (AMD EPYC).", "HSE06 DFPT permittivity and Born charges with their ground state (42 atoms, 2×2×2 k-mesh, further k-points of its own for the field's response): 84 s on 32 vCPUs (AMD EPYC).", "Together these used 52 vCPU-minutes."]}}